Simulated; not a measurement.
{"formula": "Na3Cu2O4", "space_group": "P2_1/c", "property": "magnetic ground state among collinear orders", "method": {"name": "r²SCAN", "program": "dft", "known_error": "On insulators without a U in our tests, it told rightly whether a magnet has a net moment or is an antiferromagnet in 124 of 135, missed measured ordered moments by 0.4 μB on average, and gave an order to 9 of 22 that really have none. Its competing phases and elements may have used any of our builds. Put on one zero, their energies agreed within 0.13 meV per atom in nine of ten, but about one magnetic run in fifty ended in another state."}, "notes": ["The moments are spins alone, and a site's is that within a sphere whose radius is about 0.4 of its atom's shortest bond.", "A label such as Cu1 counts that element's sites, in the structure's order."], "caution": "Some of these results are doubtful; see the notes after them.", "values": {"magnetic_order": "antiferromagnetic", "kind_of_order_is_decided_in_this_method": true, "net_moment_μB_per_formula_unit": 0.0, "site_moments_μB": {"Cu1": [0.59, -0.59], "O1": [0.09, -0.09], "O2": [0.09, -0.09], "O3": [0.1, -0.1], "O4": [0.1, -0.1]}, "list_of_orders": [{"order": "spins opposed in all of the Cu1–Cu1 pairs at 4.24 Å, all at 4.68 Å, all at 5.45 Å and none at 5.52 Å", "energy_meV_per_magnetic_atom": -1.2}, {"order": "parallel spins", "energy_meV_per_magnetic_atom": 0}, {"order": "spins opposed in half of the Cu1–Cu1 pairs at 4.24 Å, half at 4.68 Å, half at 5.45 Å and half at 5.52 Å", "energy_meV_per_magnetic_atom": 3.2}, {"order": "the ground state's order (spins opposed in all of the Cu1–Cu1 pairs at 4.24 Å, all at 4.68 Å, none at 5.45 Å and all at 5.52 Å)", "energy_meV_per_magnetic_atom": 3.6}]}, "structure": {"cell": {"a": 5.641, "b": 11.023, "c": 8.227, "beta": 112.77}, "sites": [["Na", "4e", 0.1031, 0.0811, 0.3785], ["Na", "4e", 0.1082, 0.698, 0.8764], ["Na", "4e", 0.134, 0.1097, 0.9533], ["Cu", "4e", 0.4653, 0.5799, 0.2243], ["Cu", "4e", 0.4976, 0.6685, 0.736], ["O", "4e", 0.2381, 0.0567, 0.6945], ["O", "4e", 0.2368, 0.7182, 0.1706], ["O", "4e", 0.274, 0.5438, 0.7122], ["O", "4e", 0.2821, 0.206, 0.2342]], "relaxed_in": "r²SCAN", "starting_structure": "a calculated one from the Materials Project"}, "ground_state": {"method": "r²SCAN", "program": "dft", "energy_above_hull_meV_per_atom": 0}, "notes_on_the_results": {"notes": ["By their coarse meshes of k-points, the list's energies can be several meV off.", "Spins are opposed in all of the Cu1–Cu1 pairs at 4.24 Å and in all at 4.74 Å. The spins form (120) layers 1.2 to 2.6 Å apart, two up and two down.", "This is the lowest state found from 14 collinear starts. The list's distances and energies, per magnetic atom, are from rougher runs with fewer k-points, on the structure relaxed from parallel spins. With the two compared states relaxed and with the full k-points, this state lies 12.2 meV per magnetic atom below parallel spins. The order that is lowest in the list has no final run to set against this one, so the pattern of the opposed spins is in doubt. The list leaves out further states, from +4.3 up. The atoms that count as magnetic here are half of the Cu.", "This order ends lower than in the list, after a relaxation that shifts atoms by up to 0.06 Å.", "Without a U, the gap in r²SCAN of a compound with moments on an open d shell can be several times too narrow."]}}